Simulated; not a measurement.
{"formula": "K3ErV2O8", "space_group": "P-3m1", "property": "phonon spectrum", "method": {"name": "harmonic phonons by finite displacements in r²SCAN", "program": "Our DFT code for the forces and phonopy 4.13 for the interpolation, with our own scripts for the force constants and sums", "known_error": "In our tests of r²SCAN, 11 of 136 crystals with a measured structure had an imaginary mode, and in 7 crystals whose lowest mode was at 20i to 73i cm⁻¹, VASP's lay within 9 cm⁻¹ of it."}, "notes": ["The force constants are from frozen waves at 4 distinct wavevectors, on a superlattice that is at least 11 Å across.", "The LO–TO splitting is from Born charges and ε∞ found by perturbation theory in our DFT code with r²SCAN.", "The optical frequencies at Γ are without the shift of the longitudinal modes.", "The zone's boundary is listed only where a wave doubles the cell.", "The dispersion's lines are in the reciprocal axes of the conventional cell, and run from Γ up to the wave that doubles the primitive cell. A point with * is interpolated, which is least sure for the lowest branches, and can make a real mode imaginary. At ζ = 0 the longitudinal modes have their shift for that direction.", "A negative frequency is an imaginary one.", "Our tests of these vibrations against measurement had no crystal with a partly filled 4f shell in the core.", "The remaining notes are on the crystal's structure and ground state.", "Er is calculated as trivalent, with its 4f electrons held in the core, so their moment and levels are left out. Its PAW file is pslibrary's, regenerated with an added f projector that was set by agreement with VASP.", "The gap in r²SCAN is usually too narrow, but the 4f levels that are left out, above all Pr's and Tb's, can really lie inside a wide gap, and make the real one narrower still."], "caution": "Some of these results are doubtful; see the notes after them.", "structure": {"cell": {"a": 5.888, "c": 7.501}, "sites": [["K", "1a", 0, 0, 0], ["K", "2d", "1/3", "2/3", 0.3181], ["Er", "1b", 0, 0, 0.5], ["V", "2d", "1/3", "2/3", 0.759], ["O", "2d", "1/3", "2/3", 0.9782], ["O", "6i", 0.1743, 0.8257, 0.6769]], "relaxed_in": "r²SCAN", "starting_structure": "a calculated one from the Open Quantum Materials Database"}, "values": {"has_imaginary_modes": true, "most_imaginary_frequency_cm-1": -49, "most_imaginary_at": "A", "highest_frequency_cm-1": 1012, "optical_frequencies_at_gamma_cm-1": [32, 32, 39, 39, 85, 103, 103, 119, 128, 128, 129, 130, 134, 134, 148, 166, 166, 174, 174, 219, 224, 310, 310, 338, 338, 369, 380, 380, 380, 391, 391, 762, 762, 771, 771, 841, 911, 952, 967], "highest_longitudinal_frequency_at_gamma_cm-1": 1011, "frequencies_at_zone_boundary_cm-1": {"A": [-49, -49, 32, 32, 67, 67, 73, 86, 118, 118, 126, 126, 128, 128, 134, 134, 145, 145, 147, 160, 184, 184, 222, 242, 307, 307, 340, 340, 373, 378, 382, 382, 389, 389, 763, 763, 770, 770, 889, 910, 968, 1012], "M": [-4, 34, 44, 66, 78, 96, 99, 110, 110, 113, 121, 127, 133, 137, 145, 146, 153, 164, 182, 185, 188, 196, 196, 218, 294, 316, 320, 323, 361, 374, 379, 383, 384, 416, 765, 773, 783, 859, 864, 937, 949, 952], "L": [12, 52, 54, 66, 75, 93, 94, 112, 119, 121, 123, 132, 134, 143, 154, 158, 162, 173, 176, 176, 180, 191, 196, 202, 295, 316, 320, 336, 352, 360, 370, 380, 391, 412, 765, 774, 789, 848, 863, 924, 959, 964]}, "dispersion_cm-1": {"(ζ, 0, 0)": {"ζ = 0": [0, 0, 0, 32, 39, 39, 42, 85, 103, 105, 119, 128, 128, 129, 130, 134, 141, 148, 166, 166, 174, 219, 224, 233, 310, 322, 338, 338, 369, 380, 380, 381, 391, 391, 762, 771, 771, 841, 903, 911, 952, 967], "ζ = 1/4*": [26, 31, 46, 53, 55, 81, 82, 93, 115, 118, 123, 127, 128, 130, 131, 133, 145, 156, 161, 174, 184, 197, 214, 235, 303, 319, 330, 333, 364, 377, 380, 386, 386, 401, 764, 772, 777, 848, 880, 929, 950, 960], "ζ = 1/2": [-4, 34, 44, 66, 78, 96, 99, 110, 110, 113, 121, 127, 133, 137, 145, 146, 153, 164, 182, 185, 188, 196, 196, 218, 294, 316, 320, 323, 361, 374, 379, 383, 384, 416, 765, 773, 783, 859, 864, 937, 949, 952]}, "(ζ, ζ, 0)": {"ζ = 0": [0, 0, 0, 32, 39, 39, 42, 85, 103, 105, 119, 128, 128, 129, 130, 134, 141, 148, 166, 166, 174, 219, 224, 233, 310, 322, 338, 338, 369, 380, 380, 381, 391, 391, 762, 771, 771, 841, 903, 911, 952, 967], "ζ = 1/3*": [-21, 38, 38, 86, 86, 104, 110, 110, 117, 119, 119, 126, 127, 142, 142, 157, 165, 165, 172, 180, 181, 181, 211, 211, 299, 316, 316, 327, 361, 363, 363, 393, 393, 416, 772, 772, 783, 862, 862, 935, 949, 949], "ζ = 1/2": [-4, 34, 44, 66, 78, 96, 99, 110, 110, 113, 121, 127, 133, 137, 145, 146, 153, 164, 182, 185, 188, 196, 196, 218, 294, 316, 320, 323, 361, 374, 379, 383, 384, 416, 765, 773, 783, 859, 864, 937, 949, 952]}, "(0, 0, ζ)": {"ζ = 0": [0, 0, 0, 32, 32, 39, 39, 85, 103, 103, 128, 128, 128, 129, 130, 134, 134, 153, 166, 166, 174, 174, 219, 270, 310, 310, 338, 338, 379, 380, 380, 380, 391, 391, 762, 762, 771, 771, 887, 911, 967, 1011], "ζ = 1/4*": [-38, -38, 22, 22, 49, 62, 62, 85, 108, 108, 128, 128, 129, 130, 134, 134, 138, 155, 155, 155, 180, 180, 217, 259, 309, 309, 339, 339, 376, 379, 381, 381, 390, 390, 762, 762, 770, 770, 888, 910, 968, 1011], "ζ = 1/2": [-49, -49, 32, 32, 67, 67, 73, 86, 118, 118, 126, 126, 128, 128, 134, 134, 145, 145, 147, 160, 184, 184, 222, 242, 307, 307, 340, 340, 373, 378, 382, 382, 389, 389, 763, 763, 770, 770, 889, 910, 968, 1012]}}, "density_of_states": {"bin_width_cm-1": 100, "percent_of_modes": [16, 37, 5, 21, 2, 0, 0, 7, 5, 7, 0], "percent_imaginary": 0.8}, "mean_frequency_cm-1": null, "zero_point_energy_meV_per_atom": null, "vibrational_entropy_J_per_K_mol_atoms": null, "isochoric_heat_capacity_J_per_K_mol_atoms": null}, "ground_state": {"method": "r²SCAN", "program": "our DFT code", "energy_above_hull_meV_per_atom": 0, "magnetic_order_without_4f_moments": "none"}, "notes_on_the_results": {"notes": ["There are imaginary modes at 2 of the 4 wavevectors that were calculated. The lowest calculated mode is 49i cm⁻¹ at A. It has 64% of its kinetic energy on O and 32% on K. K moves furthest. So the crystal would distort at 0 K, unless zero-point motion prevents it. Heat can make such a structure stable, which harmonic phonons can't show.", "The sums over the modes don't count as values, since they need every mode to be real. With every imaginary mode, which is 0.8% of all, taken as a real one of the same size, the sums over the zone give a mean frequency of 320 cm⁻¹, a zero-point energy of 59.6 meV per atom, and at 298 K an entropy of 27.4 and a heat capacity of 19.8 J/(K·mol of atoms). The lowest gap in the spectrum runs from 270 to 294 cm⁻¹."]}, "run_times": {"this_property": ["Our DFT code, r²SCAN single point, 15 runs (14 atoms, 4×4×4 k-mesh): 12 to 33 s each on 4 vCPUs (AMD EPYC), summing to 7.2 min.", "Our DFT code, r²SCAN single point, 34 runs (28 atoms, 32 k-points): 14 to 21 s each on 16 vCPUs (AMD EPYC), summing to 11 min.", "Our DFT code, r²SCAN DFPT permittivity and Born charges with their ground state (14 atoms, 48 k-points): 38 s on 16 vCPUs (AMD EPYC).", "phonopy, phonon spectrum and thermal properties from given force constants (14 atoms): 7 s on 4 vCPUs (Intel Xeon).", "phonopy, phonon density of states from given force constants (14 atoms): 3 s on 4 vCPUs (Intel Xeon).", "phonopy, phonon dispersion from given force constants (14 atoms): 1 s on 4 vCPUs (Intel Xeon).", "Together these used 3.5 vCPU-hours."]}}